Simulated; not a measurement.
{"layers_of": "CH2CHCH2", "formula": "C3H5", "series": "Only the coverage changes.", "face": "NiSi₂(111)", "about": "Part of a network of reactions for the thermal atomic layer deposition of NiSi2 on itself. The slab was cut from the crystal at rev-vdW-DF2's lattice (a = 5.437 Å), and is 10.9 Å thick, with its lowest 50% of atoms held and Si outermost. In rev-vdW-DF2 it had the lowest surface energy of 18 endings of 9 low-index faces that aren't polar, each in its smallest cell, at chemical potentials midway between those of the film's equilibria with its two neighbouring solids. In rev-vdW-DF2's tests of this slab with Cl, CO and an adatom, a finer k-mesh than the energies' moved an energy of adsorption by up to 0.02 eV (2.5%), a wider cell (where the site was the same) by 0.009 eV (1.1%), and more held layers by 0.01 eV (1.2%), where the percentages are of those energies' mean size.", "method": "Plane-wave PAW DFT in our DFT code. rev-vdW-DF2 made the structures and vibrations, from starts that learned potentials proposed, and r²SCAN+rVV10, optB88-vdW and RPBE are single points on those structures. optB88-vdW is close kin to rev-vdW-DF2, so their agreement shows little. RPBE has no dispersion, so it binds large fragments too weakly, to the slab and to each other. A star marks what is adsorbed. Energies are electronic, with no zero-point energy unless they say so. PET-MAD ran with D3 dispersion. The slab is Ni36Si72, with its lowest 54 atoms held, in a cell of 1.15 nm² by 30 Å, with a dipole correction. Its k-mesh is 2×2 shifted for structures and 3×3 shifted for energies, which are extrapolated from a Gaussian smearing of 0.2 eV. Each energy had a search for lower electronic states. rev-vdW-DF2's also tested for a magnet, and the other methods have spin only where it found one. Each layer is the lowest that was found with every copy whole and touching the slab, and with no atom of the slab over about 1.8 Å from its site. It has to repeat with the cell, so an order that doesn't fit is missed. Copies may not come within bonding distance, of about 1.25 single bonds, except by metal, Si or B atoms, or as bare P. Nothing here tests a layer against breaking up, or against a compound of the film.", "known_errors": ["Against 9 binding energies of H, O and small molecules on Ru, Rh and Ir, derived from measurements, the mean absolute error was 0.33 eV (29% of the mean size) in rev-vdW-DF2, 0.49 (43%) in r²SCAN+rVV10, 0.33 (29%) in optB88-vdW and 0.29 (25%) in RPBE. In rev-vdW-DF2, all of them were too strong. RPBE's error is mostly that of NH₃ and two alkanes, which it binds too weakly or not at all. In rev-vdW-DF2, 7 differences between them of over 0.2 eV (0.61 on average) were 25% off, and 100% had the right sign. So rev-vdW-DF2 missed our pass mark (0.2 eV and 25%, with differences under 50% off and 85% right in sign). Trends between faces are barely tested. No measured case had a halogen, a precursor or a large ligand, or was on Mo or a compound.", "Against the 7 densest layers seen in vacuum on Ru and Rh, the mean absolute error was 0.10 of a layer (17% of the mean size) in rev-vdW-DF2, 0.14 (23%) in r²SCAN+rVV10, 0.10 (17%) in optB88-vdW and 0.08 (14%) in RPBE. Ours end where one more molecule binds by under 30 kT, partly at assumed temperatures, and Cl's and Br's were 56% and 31% too dense in rev-vdW-DF2, though slow sticking may limit the measured ones. Against 2 measured falls of binding with coverage on Ru, the mean absolute error was 0.18 eV (41% of the mean size) in rev-vdW-DF2, 0.15 (34%) in r²SCAN+rVV10, 0.18 (40%) in optB88-vdW and 0.07 (16%) in RPBE. So rev-vdW-DF2 met our pass mark (20% in the layers, and 0.2 eV and 50% in the falls). No measured case was of a large ligand, or on Mo or a compound.", "For 42 random fragments and faces, a search twice as long from another seed differed by 0.010 eV a copy on average over 216 counts (4% of their mean change with coverage), and 0.24 at worst, where no atom of the slab had moved by over 0.8 Å. Where one had, it was 0.037 eV a copy on average over 69 counts (11% of their mean change with coverage), and 0.23 at worst.", "In 54 random cases with no spin in the narrower cells, VASP's r²SCAN+rVV10 gave the changes in a copy's mean energy with coverage within 0.011 eV of this program's on average (2.4% of their mean size), and 0.05 eV at worst."], "search": "At each count the learned potential PET-MAD began 48 to 128 relaxations, of ordered and random arrangements and of changes to the lowest. Another learned potential also ranked the lowest, with short anneals. DFT relaxed up to 5 of each count, and a lower one may exist.", "reaction": "3 CH4(g) → CH2CHCH2* + 3.5 H2(g)", "how_to_read": "A further copy's energy is the mean for those added since the row before. Structures have z from the clean slab's highest atom, and leave out H. Distances between copies leave out H.", "clean_face_in_rev-vdW-DF2": {"sides_Å": [[11.53, 0.0], [-5.77, 9.99]], "repeats_of_its_smallest_cell": 9, "work_function_eV": 4.74, "highest_atoms_Å": "Si 0.06 2.19 -1.44; Si -1.87 5.52 -1.44; Si -3.79 8.85 -1.44; Si 3.90 2.19 -1.44; Si 1.98 5.52 -1.44; Si 0.06 8.85 -1.44; Si 7.75 2.19 -1.44; Si 5.82 5.52 -1.44; Si 3.90 8.85 -1.44; Ni 1.98 1.08 -0.72; Ni 0.06 4.41 -0.73; Ni -1.87 7.74 -0.72; Ni 5.82 1.08 -0.72; Ni 3.90 4.41 -0.72; Ni 1.98 7.74 -0.72; Ni 9.67 1.08 -0.72; Ni 7.75 4.41 -0.72; Ni 5.82 7.74 -0.72; Si 5.82 9.96 0.00; Si 9.67 3.30 0.00; Si 7.75 6.63 0.00; Si -1.87 9.96 0.00; Si 1.98 3.30 0.00; Si 0.06 6.63 0.00; Si 1.98 9.96 0.00; Si 5.82 3.30 0.00; Si 3.90 6.63 0.00"}, "layers": [{"copies": 1, "per_nm²": 0.9, "each_further_copy_eV": {"rev-vdW-DF2": 2.26, "r²SCAN+rVV10": 2.49, "optB88-vdW": 2.21, "RPBE": 3.17, "range": "0.96 eV, 38% of their mean size (0.28 eV without RPBE)", "signs": "agree"}, "in_rev-vdW-DF2": {"copies_by_their_bonds": {"C to 1 Si (×2)": 1}, "bonds_to_the_slab_Å": {"C–Si": "2.07 to 2.08"}, "mean_bader_charge_e": -0.66, "work_function_eV": 4.25, "largest_move_of_a_slab_atom_Å": 0.15, "structure_Å": "C 6.10 9.37 2.05; C 7.28 8.59 2.21; C 7.37 7.17 2.05"}}, {"copies": 2, "per_nm²": 1.7, "each_further_copy_eV": {"rev-vdW-DF2": 2.39, "r²SCAN+rVV10": 2.6, "optB88-vdW": 2.33, "RPBE": 3.53, "range": "1.20 eV, 44% of their mean size (0.27 eV without RPBE)", "signs": "agree"}, "mean_of_all_copies_eV": {"rev-vdW-DF2": 2.32, "r²SCAN+rVV10": 2.55, "optB88-vdW": 2.27, "RPBE": 3.35}, "in_rev-vdW-DF2": {"copies_by_their_bonds": {"C to 1 Si (×3)": 2}, "bonds_to_the_slab_Å": {"C–Si": "1.94 to 2.06"}, "to_the_nearest_other_copy_Å": "4.13", "mean_bader_charge_e": -1.67, "work_function_eV": 4.11, "largest_move_of_a_slab_atom_Å": 0.44, "structure_Å": "C 5.23 2.54 1.79; C 3.94 1.68 1.79; C 2.65 2.55 1.83; C 1.55 8.97 1.66; C 1.43 7.42 1.65; C 2.82 6.73 1.68"}}, {"copies": 3, "per_nm²": 2.6, "mean_of_all_copies_eV": {"rev-vdW-DF2": 2.37, "r²SCAN+rVV10": 2.58, "optB88-vdW": 2.3, "RPBE": 3.38}, "in_rev-vdW-DF2": {"copies_by_their_bonds": {"C to 1 Ni; C to 1 Si (×2)": 1, "C to 1 Si (×3)": 1, "C to 1 Si": 1}, "bonds_to_the_slab_Å": {"C–Ni": "2.11", "C–Si": "1.91 to 1.98"}, "to_the_nearest_other_copy_Å": "3.05 to 3.92", "mean_bader_charge_e": -1.25, "work_function_eV": 4.12, "largest_move_of_a_slab_atom_Å": 1.06, "structure_Å": "C 7.62 5.91 1.84; C 7.78 4.46 1.41; C 9.11 3.76 1.77; C -5.08 9.78 1.88; C -3.78 8.95 1.96; C -2.48 9.79 1.86; C 0.12 6.75 1.96; C 1.22 5.93 2.52; C 2.42 6.40 2.90"}}, {"copies": 4, "per_nm²": 3.5, "mean_of_all_copies_eV": {"rev-vdW-DF2": 2.4, "r²SCAN+rVV10": 2.62, "optB88-vdW": 2.34, "RPBE": 3.46}, "in_rev-vdW-DF2": {"copies_by_their_bonds": {"C to 1 Si (×3)": 2, "C to 1 Ni; C to 1 Si (×2)": 1, "C to 1 Si": 1}, "bonds_to_the_slab_Å": {"C–Ni": "2.10", "C–Si": "1.91 to 2.01"}, "to_the_nearest_other_copy_Å": "3.05 to 3.61", "mean_bader_charge_e": -1.36, "work_function_eV": 3.96, "largest_move_of_a_slab_atom_Å": 1.1, "structure_Å": "C 7.67 5.92 1.91; C 7.99 4.49 1.47; C 9.39 3.98 1.79; C -5.08 9.83 1.89; C -3.80 8.97 2.00; C -2.48 9.77 1.91; C 6.61 -1.58 3.30; C 6.79 -0.38 2.74; C 8.01 0.04 1.99; C 3.42 5.63 1.64; C 3.30 4.08 1.59; C 4.70 3.41 1.65"}}, {"copies": 5, "per_nm²": 4.3, "mean_of_all_copies_eV": {"rev-vdW-DF2": 2.5, "r²SCAN+rVV10": 2.72, "optB88-vdW": 2.42, "RPBE": 3.55}, "in_rev-vdW-DF2": {"copies_by_their_bonds": {"C to 1 Si": 2, "C to 1 Si (×3)": 2, "C to 1 Ni; C to 1 Si (×2)": 1}, "bonds_to_the_slab_Å": {"C–Ni": "2.10", "C–Si": "1.90 to 2.01"}, "to_the_nearest_other_copy_Å": "2.99 to 3.67", "mean_bader_charge_e": -1.21, "work_function_eV": 3.9, "largest_move_of_a_slab_atom_Å": 1.03, "structure_Å": "C 7.79 5.91 1.90; C 7.87 4.45 1.49; C 9.17 3.72 1.81; C 1.47 6.28 3.88; C 0.66 5.90 2.89; C -0.11 6.82 2.01; C 4.24 5.62 1.65; C 4.44 4.08 1.61; C 3.06 3.36 1.63; C -5.11 9.78 1.85; C -3.85 8.90 1.96; C -2.51 9.66 1.90; C 6.93 1.56 3.76; C 6.80 0.62 2.81; C 7.91 -0.04 2.07"}}, {"copies": 6, "per_nm²": 5.2, "mean_of_all_copies_eV": {"rev-vdW-DF2": 2.6, "r²SCAN+rVV10": 2.84, "optB88-vdW": 2.49, "RPBE": 3.64}, "in_rev-vdW-DF2": {"copies_by_their_bonds": {"C to 1 Si": 4, "C to 1 Si (×3)": 2}, "bonds_to_the_slab_Å": {"C–Si": "1.92 to 2.04"}, "to_the_nearest_other_copy_Å": "3.08 to 3.55", "mean_bader_charge_e": -0.98, "work_function_eV": 3.99, "largest_move_of_a_slab_atom_Å": 0.9, "structure_Å": "C -2.23 9.97 1.99; C -1.25 9.38 2.93; C -0.82 9.97 4.05; C 6.69 3.93 4.00; C 5.84 3.96 2.97; C 5.75 2.90 1.94; C 2.97 8.61 3.80; C 3.10 9.04 2.54; C 2.17 10.02 1.88; C 0.00 0.89 1.90; C 0.07 2.42 1.94; C -1.29 3.14 1.84; C 1.11 6.39 1.75; C 2.53 5.79 1.67; C 2.55 4.24 1.71; C 6.95 8.10 3.88; C 6.80 7.26 2.85; C 7.90 6.58 2.11"}}, {"copies": 9, "per_nm²": 7.8, "mean_of_all_copies_eV": {"rev-vdW-DF2": 2.9, "r²SCAN+rVV10": 3.13, "optB88-vdW": 2.77, "RPBE": 4.03}, "in_rev-vdW-DF2": {"copies_by_their_bonds": {"C to 1 Si": 9}, "bonds_to_the_slab_Å": {"C–Si": "1.91 to 1.97"}, "to_the_nearest_other_copy_Å": "3.13 to 3.33", "mean_bader_charge_e": -0.59, "work_function_eV": 4.03, "largest_move_of_a_slab_atom_Å": 0.16, "structure_Å": "C 1.90 2.56 4.19; C 2.38 3.03 3.03; C 1.61 3.63 1.92; C 1.72 9.48 4.29; C 2.37 9.65 3.14; C 1.86 10.38 1.95; C 9.07 2.76 4.20; C 9.88 2.95 3.15; C 9.61 3.83 1.98; C 7.89 6.03 4.23; C 7.37 6.50 3.09; C 8.18 6.86 1.89; C -2.09 9.40 4.17; C -1.56 9.62 2.96; C -2.22 10.36 1.85; C 5.50 3.30 4.41; C 5.66 2.75 3.20; C 6.26 3.41 2.01; C 3.49 6.12 4.14; C 3.98 5.94 2.91; C 4.03 7.00 1.87; C 5.62 9.40 4.24; C 6.13 9.47 3.01; C 5.65 10.36 1.91; C 0.17 5.75 4.13; C -0.22 6.59 3.16; C 0.56 6.94 1.94"}}, {"copies": 10, "per_nm²": 8.7, "mean_of_all_copies_eV": {"rev-vdW-DF2": 3.3, "r²SCAN+rVV10": 3.56, "optB88-vdW": 3.18, "RPBE": 4.52}, "in_rev-vdW-DF2": {"copies_by_their_bonds": {"C to 1 Si": 10}, "bonds_to_the_slab_Å": {"C–Si": "1.91 to 1.97"}, "to_the_nearest_other_copy_Å": "2.73 to 3.30", "mean_bader_charge_e": -0.6, "work_function_eV": 3.94, "largest_move_of_a_slab_atom_Å": 1.2, "structure_Å": "C 4.33 5.99 4.17; C 4.27 6.68 3.03; C 3.44 6.31 1.85; C 5.92 3.21 4.36; C 6.34 3.48 3.12; C 5.46 3.73 1.96; C 4.75 0.17 4.09; C 4.95 0.54 2.82; C 3.86 0.63 1.83; C -0.13 6.99 4.33; C 0.48 6.83 3.15; C -0.02 7.40 1.87; C 9.27 4.75 4.98; C 9.95 4.71 3.83; C 9.40 5.11 2.50; C 12.05 0.01 4.30; C 11.49 -0.15 3.10; C 12.18 0.12 1.81; C 8.43 -1.05 4.34; C 7.86 -0.81 3.15; C 8.54 -0.54 1.85; C 7.81 7.48 4.28; C 8.04 7.61 2.97; C 7.17 7.01 1.92; C 1.96 3.61 4.39; C 2.02 3.00 3.20; C 1.38 3.51 1.95; C 9.04 1.81 4.00; C 9.81 2.12 2.95; C 9.34 2.39 1.58"}}, {"copies": 11, "per_nm²": 9.5, "mean_of_all_copies_eV": {"rev-vdW-DF2": 3.73, "r²SCAN+rVV10": 4.04, "optB88-vdW": 3.61, "RPBE": 5.03}, "in_rev-vdW-DF2": {"copies_by_their_bonds": {"C to 1 Si": 10, "C to 1 Si (×2); H to 1 Ni": 1}, "bonds_to_the_slab_Å": {"C–Si": "1.89 to 1.98", "H–Ni": "1.77"}, "to_the_nearest_other_copy_Å": "2.50 to 3.09", "mean_bader_charge_e": -0.65, "work_function_eV": 3.84, "largest_move_of_a_slab_atom_Å": 1.27, "structure_Å": "C 2.08 3.36 4.33; C 1.88 2.85 3.10; C 2.52 3.32 1.83; C 8.35 -0.86 5.09; C 8.35 -1.29 3.82; C 9.03 -0.63 2.67; C -1.22 3.55 4.56; C -1.30 2.97 3.36; C -1.04 3.57 2.03; C -3.50 6.31 4.16; C -3.29 6.11 2.86; C -3.73 7.05 1.79; C 4.22 0.02 4.41; C 3.78 -0.45 3.23; C 3.60 0.38 1.99; C 7.55 2.32 4.99; C 7.37 1.78 3.78; C 7.69 2.40 2.47; C 4.67 6.93 4.24; C 4.34 6.35 3.08; C 4.72 6.82 1.73; C 0.34 0.05 4.32; C 0.70 -0.23 3.06; C 0.20 0.44 1.83; C 0.87 6.34 5.05; C 0.39 6.23 3.81; C 1.18 5.84 2.60; C 0.67 9.68 1.57; C 0.07 8.56 2.20; C -0.64 7.57 1.47; C 5.26 3.86 4.57; C 5.00 3.40 3.34; C 5.49 3.98 2.07"}}], "denser_layers": "The search stopped once further copies bound over 3.5 eV more weakly than a lone one on PET-MAD. Beyond 9 in the cell further copies bind over 3.5 eV more weakly than a lone one in rev-vdW-DF2, so those rows are forced packings. A real layer may saturate well before that, or take up more by rebuilding the face further.", "whether_the_methods_agree_on_further_copies": {"margin_eV": 0.05, "on_each_member's_sign": {"agree": 2, "disagree": 0}, "on_each_pair's_order": {"agree": 1, "disagree": 0}}, "doubts": ["Some of these results are doubtful; see the notes after them."], "notes_on_the_results": {"doubts": ["With 3, 4, 5, 6, 10, 11 in the cell, atoms of the slab move by up to 1.3 Å, which the listed structures don't show. So those energies include a lifting of atoms or a rebuilding of the face, which wasn't searched for itself. They can lie several eV a cell above the lowest, so no further copy's energy is listed between such a row and the next."]}, "run_times": ["a search for a fragment's layers with the learned potential PET-MAD (196 atoms): 9,263 s on 16 vCPUs (AMD EPYC).", "anneals by molecular dynamics, and relaxations with a learned potential, and not DFT, 9 runs (116 to 196 atoms): 28 to 119 s each on one shared H100.", "relaxations with a learned potential, and not DFT, 9 runs (116 to 196 atoms): 1 to 2 s each on one shared H100.", "rev-vdW-DF2 relaxation of a slab in our DFT code, 39 runs (108 to 196 atoms): 33 to 468 s each on 16 vCPUs (AMD EPYC, Intel Xeon).", "rev-vdW-DF2 single point on a slab in our DFT code, with a search for lower electronic states, 11 runs (108 to 196 atoms): 26 to 729 s each on 16 vCPUs (AMD EPYC).", "r²SCAN+rVV10 single point on a slab in our DFT code, with a search for lower electronic states, 10 runs (108 to 196 atoms): 154 to 366 s each on 16 vCPUs (AMD EPYC).", "optB88-vdW single point on a slab in our DFT code, with a search for lower electronic states, 10 runs (108 to 196 atoms): 47 to 112 s each on 16 vCPUs (AMD EPYC).", "RPBE single point on a slab in our DFT code, with a search for lower electronic states, 10 runs (108 to 196 atoms): 34 to 101 s each on 16 vCPUs (AMD EPYC)."]}